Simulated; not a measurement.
{"formula": "SrSnO3", "space_group": "Imma", "property": "point defect", "of": {"defect": "Li on Sr's site"}, "method": {"name": "r²SCAN supercell at one k-point, searched from several starting structures in PBEsol, corrected for its size, and set against HSE06's band edges, with the energies of the states that are stable or nearly so from a larger supercell of 130 atoms", "program": "VASP 6.6.1, with our DFT code for the band edges and the permittivity, and pydefect 0.10.1 for the correction", "known_error": "Twenty-four acceptors' levels were 0.26 eV from measured ones on average, and mostly too deep, and localised holes were up to 0.8 eV too deep; formation energies were 0.5 eV off for Schottky and Frenkel pairs, nearly all in halides, and a like calculation of neutral oxygen vacancies was 0.8 eV off; those tests had no larger supercell, with which 21 acceptors' error fell from 0.22 to 0.16 eV."}, "notes": ["Charges from +3 to −1 were calculated, in a supercell of 60 atoms whose images lie 9.9 Å apart. There, at one mean-value k-point, away from Γ, VASP relaxed 28 defect structures with PBEsol, and then, with r²SCAN, the best at each charge that the defect held. A relaxation stops, often at its first step in the second functional, once it is predicted to gain under 4 meV more in the first or 8 meV in the second, and that gain is counted. One that runs out of steps may have up to 50 meV left. The size correction (after Kumagai and Oba) uses a static permittivity of 13 to 22 by axis.", "The remaining notes are on the crystal's structure and ground state.", "The gap in r²SCAN is typically 20 to 30% too narrow, by our tests."], "caution": "Some of these results are doubtful; see the notes after them.", "values": {"host_band_gap_eV": 3.47, "stable_charges": null, "transition_levels": [{"charges": "+2/+1", "above_valence_band_eV": null, "below_conduction_band_eV": null}, {"charges": "+1/0", "above_valence_band_eV": null, "below_conduction_band_eV": null}, {"charges": "0/-1", "above_valence_band_eV": 0.97, "below_conduction_band_eV": 2.5, "kind": "hole localised at the defect"}], "formation_energy_with_fermi_level_at_valence_band_top_eV": {"+2": 1.91, "+1": null, "0": 2.47, "-1": 3.44}, "formation_energy_with_fermi_level_in_mid_gap_eV": 1.7, "growth_for_these_energies": {"favours_the_defect": "most", "chemical_potentials_from_elements_at_0_K_eV": {"Li": -2.83, "Sr": -5.68}, "in_equilibrium_with": ["O₂ gas at 1000 K and 1 bar", "solid SnO₂ from the Materials Project", "solid Li₂SnO₃"]}, "unpaired_electrons": {"+2": 1, "+1": 0, "0": 1, "-1": 0}, "capture_of_a_carrier": {"charge_before": 0, "captures": "electron", "zero_phonon_line_eV": 2.5, "relaxation_energy_eV": 0.97, "mean_phonon_energy_meV": 51, "huang_rhys_factor": 19.2, "classical_barrier_to_nonradiative_capture_eV": 0.6, "emission_peak_if_radiative_eV": 1.53, "emission_width_at_300_K_eV": 0.6}}, "structure": {"cell": {"a": 5.717, "b": 8.051, "c": 5.763}, "sites": [["Sr", "4e", 0, 0.25, 0.4927], ["Sn", "4a", 0, 0, 0], ["O", "4e", 0, 0.25, 0.9268], ["O", "8g", 0.25, 0.0402, 0.25]], "relaxed_in": "r²SCAN", "starting_structure": "a calculated one from the Materials Project"}, "ground_state": {"method": "r²SCAN", "program": "our DFT code", "energy_above_hull_meV_per_atom": 0, "magnetic_order": "none"}, "notes_on_the_results": {"notes": ["The perfect crystal gains by a distortion that a defect or a carrier set off in another calculation, so it is probably unstable at 0 K, and these numbers are for the undistorted form.", "Aligned by the mean electrostatic potential, HSE06's valence-band top lies 0.81 eV below r²SCAN's, and its conduction-band bottom 0.08 eV above r²SCAN's, whose gap is 2.58 eV with the supercell's settings. These values leave out spin–orbit coupling, which hardly changes the ground state's gap. Unless it is said below, a deep level stays put while those edges move, so its depth changes by that edge's shift.", "With r²SCAN, VASP also relaxed the states that are stable or nearly so in a larger supercell, of 130 atoms whose images lie 12.7 Å apart, and corrected them likewise. That changed their energies by +0.04 eV at +2, −0.02 eV at +1, −0.03 eV at 0 with the hole trapped and −0.01 eV at −1. The results include those changes, while the structures, the relaxation that follows a capture and any other state's energy are the first cell's. Counting from the valence-band top, the first cell alone gave (+2/0) unsettled at 0.31 eV; (0/−1) at 0.95 eV.", "The charges' crossing (+2/−1) lies 0.51 eV above the valence-band top. At the level (0/−1) the hole is localised on a single O (one with 2 Sn and 2 Sr neighbours). Its energy is taken from the orbital that it empties, in the distorted cell with that orbital filled, since r²SCAN would spread it out, and moves with the valence-band top from r²SCAN to HSE06.", "At a charge of −1, it has 5 O at 2.18 to 2.52 Å, where Sr had 7 O at 2.50 to 2.90 Å (of which 3 O are now 3.22 to 3.31 Å away), and lies 0.7 Å off the site. At a charge of +2, with one unpaired electron and 75% of the atoms' spin on two O, it has 6 O at 2.16 to 2.48 Å, where Sr had 7 O at 2.50 to 2.90 Å (of which 1 O is now 3.92 Å away), and lies 0.6 Å off the site, and 2 O atoms have moved 1.0 Å towards the defect's site, and two O have formed a bond of 1.37 Å. At a charge of 0 the defect has the localised hole. 76% of its orbital is on one O. The O's 2 bonds to Sn, of 2.04 Å, lengthen by 0.09 Å, and its 2 bonds to Sr, of 2.79 to 2.83 Å, change by between −0.01 and +0.18 Å.", "At a charge of +1 it or the atoms near it can rearrange, but the best such structure that was found misses being stable by 0.12 eV where it comes nearest: it has 5 O at 2.09 to 3.01 Å, where Sr had 7 O at 2.50 to 2.90 Å (of which 2 O are now 3.03 to 3.43 Å away), and lies 0.6 Å off the site, and one O atom has moved 1.3 Å off its site, and two O have formed a bond of 1.52 Å.", "At a charge of 0 the defect can capture an electron from the conduction-band bottom, which frees 2.50 eV. The atoms then move, by 2.7 amu^½ Å in mass-weighted distance, and give 0.97 eV to phonons, so the emission peaks at 1.53 eV. Of that relaxation, 0.36 eV is the correction for the cell's size, mostly for the ions' polarisation beyond it. The motion and its forces are only those within the cell. By the forces that set off that motion, the phonons' mean energy is 51 meV, and so the Huang–Rhys factor is 19. That makes the band 0.52 eV wide at half its height in the cold, and 0.60 eV at 300 K. The two states' parabolas cross 0.60 eV up, which is the classical barrier to capture without light. Any error in HSE06's gap passes into these energies. Stiff modes rule the phonons' mean energy, so the Huang–Rhys factor is a lower bound. In our tests in GaN, this method's emission peaks were 0.15 to 0.9 eV too low.", "The closed shell at a charge of +1 came out unstable beside a stable open one, from whose structure it wasn't started. So a lower form or spin of it may have been missed, and its energy and levels aren't settled. By this method a hole also traps itself in the perfect crystal, by 0.40 eV, so no more than the rest of its depth binds it to the defect.", "These numbers aren't settled, and are only for information. The charges that came out stable are +2, 0 and −1. With the Fermi level at the valence-band top, the formation energy came out at 2.31 eV at a charge of +1. Counted from the valence-band top, the runs put the level (+2/0) at 0.28 eV.", "O₂ is taken as no richer than at 1000 K and 1 bar, and all else is at 0 K. With the Fermi level less than 0.03 eV below the conduction-band bottom its energy is below zero, so it would form until it had pushed the Fermi level back.", "Only the nearest neighbours are listed, so longer bonds may be left out. HSE06 often makes so wide a gap too narrow, by a few tenths of an eV or, in the widest, by over 2 eV, so levels may lie further from one edge or both than is given, and one just inside the true gap may be missed. The edges' error also passes into the formation energies of charged states, and of those with a shallow or localised carrier.", "Another form of this crystal is 4 meV per atom lower, so this one may be unstable to a distortion that this supercell can't hold."]}, "run_times": {"this_property": ["Our DFT code, r²SCAN single point (10 atoms, 4×4×4 k-mesh): 7 s on 4 vCPUs (AMD EPYC).", "Our DFT code, HSE06 single point with band energies (10 atoms, 4×4×4 k-mesh, bands at 1 k-point): 32 s on 16 vCPUs (AMD EPYC).", "Our DFT code, r²SCAN single point with band energies (10 atoms, 5×5×5 k-mesh, bands at 4 k-points): 8 s on 4 vCPUs (AMD EPYC).", "Our DFT code, r²SCAN DFPT Γ-point phonons, permittivity and Born charges with their ground state (10 atoms, 5×5×5 k-mesh, further k-points of its own for the field's response): 25 s on 16 vCPUs (AMD EPYC).", "pydefect, finite-size charge corrections, 42 runs: 2 to 3 s each on 4 vCPUs (AMD EPYC), summing to 96 s.", "Its runs, timed or not, include those on the perfect crystal, and any on an element, but not those behind its hull of competing phases."]}}